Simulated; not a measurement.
{"property": "core-level binding energies and their shifts (XPS)", "molecule": "AcOH", "molecule_name": "acetic acid", "structure_from": "One conformer of a single free molecule, which r²SCAN+rVV10 in our DFT code relaxed from the learned potential OrbMol's. Some such vapours are largely dimers, and some of these compounds may never have been made.", "series": ["Core levels of the carboxylic acids, RCOOH, as free molecules, changing the group R"], "definition": "A binding energy is the energy that takes one electron out of that atom's core shell, with the other electrons relaxed and the nuclei held, as in the main line of an X-ray photoelectron spectrum (XPS). It counts from the vacuum level. A shift is this line less the other, so that a positive one is a higher binding energy. Its initial-state part is the change in the depth of the shell's Kohn–Sham level without a hole, and its final-state part is the rest, which is negative where the hole is better screened. Satellites, multiplets and vibrations are left out.", "method": "Plane-wave PAW DFT in VASP 6.6.1, in r²SCAN, HSE06, RPBE and PBEsol, all on that one structure, with a cutoff of 450 eV, real-space projectors, Gaussian smearing of 0.05 eV and a cube 14 Å wide, with the Coulomb kernel cut off. The PAW files are C, O and H. Each energy is the difference of two self-consistent total energies, with and without the hole (ΔSCF). The hole is spherical and has no spin, and the rest of the core is frozen. The runs have no spin. The electron leaves the molecule. With a hole the bands' fillings are held, with few or no empty bands, so VASP's warnings of too few bands and of their order are expected. The energy is minimised until a step gains under 3 meV, or for at most 40 steps (twice, if those still gain over 30), in PBEsol from the ground state's orbitals, and then in each other functional from the last one's. That aims at the state which grows out of the ground state, though where the hole pulls an empty level down, electrons can drift into it. Charges are Bader's, from critic2, and count the hole's own. They're only a rough guide to a shift, since a hole makes its atom's basin swell, and the border between two atoms of one element moves easily.", "scale": "The calculation gives only differences, so each functional is made to match one measured line of each element, which no shift depends on: C 1s at 290.84 eV in CH4 gas (as given by Wang and Chong, 2025); O 1s at 539.9 eV in H2O gas (as given by Ozaki et al., 2016).", "known_errors": "Our lab check was on free molecules. r²SCAN missed 90 measured shifts between two gases or two atoms of one by 0.14 eV on average, or 7% of their mean size (HSE06 by 0.16 eV, RPBE by 0.21 eV and PBEsol by 0.17 eV), and by 0.8 at most, and had the right sign in 86 of the 86 of 0.2 eV or more. That met our own marks. On the molecules by which we chose the PAW files, r²SCAN's shifts differed on average from those of all-electron PySCF, whose whole core relaxes, by 0.05 eV for C (1%; 10 molecules; 0.03 eV in the final-state part alone) and 0.03 eV for O (2%; 8 molecules; 0.05 eV in the final-state part alone). A line also depends on its structure: bonds 0.02 Å shorter moved one molecule's Hf 4f by 0.22 eV.", "second_code": "PySCF repeated the shifts on the same structures, also with a spherical hole that has no spin, but always in the line's own shell, and with the whole core relaxed. Its r²SCAN has all electrons, scalar relativity (X2C), and Dyall's triple-zeta basis, with its core functions on the hole's atom. That missed 84 of our check's measured shifts by 0.14 eV on average, or 7%, where VASP's r²SCAN missed them by 0.13. Its CCSD(T) correlates the valence of a Hartree–Fock state, in which our own script holds the hole as a fixed potential. It has no relativity, and def2-TZVP, which is uncontracted on the hole's atom. That missed 59 of our check's measured shifts by 0.07 eV on average, or 3%, where VASP's r²SCAN missed them by 0.10.", "lines": [{"line": "C 1s", "atom": "C1", "which_is": "C bonded to 3 H and C", "atoms_like_it_with_itself": 1, "bond_lengths_ang": {"H": [1.08, 1.09, 1.09], "C": [1.5]}, "binding_energy_eV": {"r²SCAN": 291.58, "HSE06": 291.61, "RPBE": 291.49, "PBEsol": 291.56}, "shifts": [{"from": "free CH4's C bonded to 4 H", "eV": {"r²SCAN": 0.74, "HSE06": 0.77, "RPBE": 0.65, "PBEsol": 0.72}, "initial-state_part_in_r²SCAN_eV": 1.05, "final-state_part_in_r²SCAN_eV": -0.31}], "that_shift_in_PySCF": {"eV": {"r²SCAN": 0.71, "CCSD(T)": 0.72}}, "in_r²SCAN": {"bader_charge_without_and_with_the_hole_e": [0.04, -1.1]}}, {"line": "C 1s", "atom": "C2", "which_is": "C bonded to 2 O and C", "atoms_like_it_with_itself": 1, "bond_lengths_ang": {"O": [1.2, 1.36], "C": [1.5]}, "binding_energy_eV": {"r²SCAN": 295.26, "HSE06": 295.48, "RPBE": 294.97, "PBEsol": 295.17}, "shifts": [{"from": "free CH4's C bonded to 4 H", "eV": {"r²SCAN": 4.42, "HSE06": 4.64, "RPBE": 4.13, "PBEsol": 4.33}, "initial-state_part_in_r²SCAN_eV": 4.39, "final-state_part_in_r²SCAN_eV": 0.03}], "that_shift_in_PySCF": {"eV": {"r²SCAN": 4.37, "CCSD(T)": 4.56}}, "in_r²SCAN": {"bader_charge_without_and_with_the_hole_e": [1.6, 0.49]}}, {"line": "O 1s", "atom": "O3", "which_is": "O bonded to C", "atoms_like_it_with_itself": 1, "bond_lengths_ang": {"C": [1.2]}, "binding_energy_eV": {"r²SCAN": 538.19, "HSE06": 538.2, "RPBE": 538.09, "PBEsol": 538.26}, "shifts": [{"from": "free H2O's O bonded to 2 H", "eV": {"r²SCAN": -1.71, "HSE06": -1.7, "RPBE": -1.81, "PBEsol": -1.64}, "initial-state_part_in_r²SCAN_eV": -0.32, "final-state_part_in_r²SCAN_eV": -1.39}], "that_shift_in_PySCF": {"eV": {"r²SCAN": -1.73, "CCSD(T)": -1.54}}, "in_r²SCAN": {"bader_charge_without_and_with_the_hole_e": [-1.2, -0.66]}}, {"line": "O 1s", "atom": "O4", "which_is": "O bonded to H and C", "atoms_like_it_with_itself": 1, "bond_lengths_ang": {"H": [0.97], "C": [1.36]}, "binding_energy_eV": {"r²SCAN": 540.14, "HSE06": 540.15, "RPBE": 540.01, "PBEsol": 540.14}, "shifts": [{"from": "free H2O's O bonded to 2 H", "eV": {"r²SCAN": 0.24, "HSE06": 0.25, "RPBE": 0.11, "PBEsol": 0.24}, "initial-state_part_in_r²SCAN_eV": 1.29, "final-state_part_in_r²SCAN_eV": -1.05}], "that_shift_in_PySCF": {"eV": {"r²SCAN": 0.26, "CCSD(T)": 0.32}}, "in_r²SCAN": {"bader_charge_without_and_with_the_hole_e": [-1.2, -0.71]}}], "agreement_of_the_functionals": {"shifts_whose_sign_they_agree_on": 4, "shifts_whose_sign_they_disagree_on": 0, "their_mean_span": "0.23 eV, or 13% of the shifts' mean size"}, "structure": {"about": "In Å. The atoms with lines are numbered.", "atoms": ["C1 0.00 0.00 0.00", "C2 1.45 0.21 -0.31", "O3 1.90 1.05 -1.04", "O4 2.23 -0.68 0.34", "H -0.30 -1.00 -0.30", "H -0.60 0.74 -0.52", "H -0.16 0.07 1.08", "H 3.14 -0.48 0.09"]}, "run_times": ["a molecule's ground state and core hole in PySCF, in r²SCAN, 4 runs (8 atoms): 59 to 106 s each on 16 vCPUs (AMD EPYC, Intel Xeon).", "a molecule's ground state and core hole in PySCF, in CCSD(T), 4 runs (8 atoms): 92 to 138 s each on 16 vCPUs (AMD EPYC, Intel Xeon)."]}